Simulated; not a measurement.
{"formula": "Fe3O3(PO4)", "space_group": "R3m", "property": "phonon spectrum", "method": {"name": "harmonic phonons by finite displacements in r²SCAN+U", "program": "The DFT code for the forces and phonopy 4.13 for the interpolation, with our own scripts for the force constants and sums", "known_error": "In our tests of r²SCAN on magnetic insulators, mostly with a U, the highest optical frequency at Γ, without any longitudinal shift, was typically 1% from the measured one and at worst 35% (17 crystals), and the entropy, which lacks the spins' part, up to 22% too low (4)."}, "notes": ["The force constants are from frozen waves at 6 distinct wavevectors, on a superlattice that is at least 13 Å across.", "The LO–TO splitting is from Born charges and ε∞ found by perturbation theory with PBEsol+U, on the crystal as relaxed in PBEsol+U, with a U of 3.5 eV on Fe, so the longitudinal modes and the highest frequency are less sure than the rest.", "The optical frequencies at Γ are without the shift of the longitudinal modes.", "The sums over the modes are given whether or not the crystal survives to each temperature, and leave out anharmonicity, thermal expansion and the spins' part.", "An instability between the calculated wavevectors could be missed, as could a weak one to a uniform strain.", "The Debye temperature is that of a Debye spectrum with the same mean frequency, and can lie far from the usual one, which rests on the sound waves.", "The dispersion's lines are in the reciprocal axes of the conventional cell, and run from Γ up to the wave that doubles the primitive cell. A point with * is interpolated, which is least sure for the lowest branches, and can make a real mode imaginary. At ζ = 0 the longitudinal modes have their shift for that direction.", "Wavevectors q are in the reciprocal axes of the conventional cell. After ≡ comes the shortest equivalent one.", "The remaining notes are on the crystal's structure and ground state.", "In our tests on oxides, the gap in r²SCAN with a U missed measured ones by 0.5 eV on average, and was about as often too wide as too narrow.", "r²SCAN+U can choose the wrong magnetic order, or give one to a crystal that really has none."], "values": {"has_imaginary_modes": false, "highest_frequency_cm-1": 1143, "optical_frequencies_at_gamma_cm-1": [45, 131, 131, 180, 180, 228, 229, 249, 249, 307, 326, 326, 349, 369, 369, 395, 395, 492, 528, 528, 541, 585, 585, 622, 663, 663, 906, 1045, 1081, 1081], "highest_longitudinal_frequency_at_gamma_cm-1": 1143, "frequencies_at_zone_boundary_cm-1": {"q = (1/2, 0, 1/2)": [62, 88, 112, 138, 152, 157, 161, 172, 193, 246, 274, 280, 291, 320, 332, 336, 359, 362, 398, 400, 500, 524, 531, 551, 591, 598, 660, 664, 687, 926, 1056, 1081, 1128], "q = (0, 1/2, 1) ≡ (1/2, 1/2, 0)": [72, 114, 129, 136, 140, 161, 167, 193, 215, 216, 257, 288, 296, 307, 328, 348, 349, 369, 397, 403, 498, 536, 541, 556, 593, 615, 623, 656, 676, 919, 1056, 1093, 1111], "q = (0, 0, 3/2) ≡ (0, 1, 1/2)": [92, 92, 101, 122, 122, 137, 163, 182, 182, 219, 219, 283, 306, 306, 344, 344, 356, 396, 399, 399, 503, 545, 554, 554, 612, 612, 622, 622, 676, 908, 1045, 1099, 1099]}, "dispersion_cm-1": {"(ζ, 0, 0)": {"ζ = 0": [0, 0, 0, 45, 131, 138, 180, 181, 228, 229, 249, 266, 307, 326, 349, 356, 369, 373, 395, 396, 492, 528, 541, 572, 585, 622, 634, 663, 667, 906, 1045, 1081, 1143], "ζ = 3/4*": [69, 99, 107, 142, 151, 158, 179, 188, 206, 219, 255, 284, 303, 323, 331, 341, 349, 360, 399, 401, 498, 535, 537, 561, 594, 606, 635, 652, 673, 919, 1058, 1088, 1112], "ζ = 3/2": [72, 114, 129, 136, 140, 161, 167, 193, 215, 216, 257, 288, 296, 307, 328, 348, 349, 369, 397, 403, 498, 536, 541, 556, 593, 615, 623, 656, 676, 919, 1056, 1093, 1111]}, "(ζ, ζ, 0)": {"ζ = 0": [0, 0, 0, 45, 131, 138, 180, 181, 228, 229, 249, 266, 307, 326, 349, 356, 369, 373, 395, 396, 492, 528, 541, 572, 585, 622, 634, 663, 667, 906, 1045, 1081, 1143], "ζ = 1/3*": [92, 101, 117, 123, 141, 158, 177, 192, 193, 215, 259, 278, 299, 326, 333, 335, 357, 372, 398, 399, 498, 532, 537, 567, 591, 621, 622, 657, 674, 916, 1053, 1086, 1124], "ζ = 1/2": [72, 114, 129, 136, 140, 161, 167, 193, 215, 216, 257, 288, 296, 307, 328, 348, 349, 369, 397, 403, 498, 536, 541, 556, 593, 615, 623, 656, 676, 919, 1056, 1093, 1111]}, "(0, 0, ζ)": {"ζ = 0": [0, 0, 0, 45, 131, 131, 180, 180, 228, 231, 249, 249, 322, 326, 326, 369, 369, 389, 395, 395, 492, 528, 528, 541, 585, 585, 663, 663, 711, 948, 1073, 1081, 1081], "ζ = 3/4": [68, 68, 79, 149, 149, 168, 168, 189, 214, 259, 259, 283, 317, 317, 321, 330, 330, 376, 400, 400, 497, 536, 538, 538, 594, 594, 657, 657, 677, 935, 1071, 1093, 1093], "ζ = 3/2": [92, 92, 101, 122, 122, 137, 163, 182, 182, 219, 219, 283, 306, 306, 344, 344, 356, 396, 399, 399, 503, 545, 554, 554, 612, 612, 622, 622, 676, 908, 1045, 1099, 1099]}}, "density_of_states": {"bin_width_cm-1": 100, "percent_of_modes": [6, 20, 12, 21, 5, 13, 11, 0, 0, 3, 6, 3]}, "mean_frequency_cm-1": 433, "mean_frequency_by_element_cm-1": {"Fe": 261, "P": 637, "O": 478}, "debye_temperature_of_the_mean_frequency_K": 832, "widest_gap_cm-1": 195, "branch_groups": [{"branches": 20, "range_cm-1": [0, 403], "kinetic_energy_percent": {"O": 55, "Fe": 41}}, {"branches": 1, "range_cm-1": [492, 503], "kinetic_energy_percent": {"O": 89, "Fe": 11}}, {"branches": 3, "range_cm-1": [524, 573], "kinetic_energy_percent": {"O": 77, "P": 14}}, {"branches": 5, "range_cm-1": [585, 711], "kinetic_energy_percent": {"O": 80, "P": 12}}, {"branches": 1, "range_cm-1": [906, 948], "kinetic_energy_percent": {"O": 71, "P": 29}}, {"branches": 3, "range_cm-1": [1045, 1143], "kinetic_energy_percent": {"O": 73, "P": 26}}], "zero_point_energy_meV_per_atom": 80.6, "vibrational_free_energy_meV_per_atom": {"50 K": 80, "100 K": 79, "200 K": 71, "298 K": 57, "600 K": -21, "1000 K": -178}, "vibrational_entropy_J_per_K_mol_atoms": {"50 K": 1.0, "100 K": 4.1, "200 K": 11.1, "298 K": 17.3, "600 K": 31.4, "1000 K": 43.2}, "isochoric_heat_capacity_J_per_K_mol_atoms": {"50 K": 2.5, "100 K": 6.9, "200 K": 13.5, "298 K": 17.4, "600 K": 22.2, "1000 K": 23.9}, "isochoric_specific_heat_at_298_K_J_per_g_K": 0.618, "mean_on_site_force_constant_N_per_m": {"Fe": 291, "P": 969, "O": 294}, "rms_displacement_along_one_axis_at_298_K_Å": {"Fe": 0.073, "P": 0.075, "O": 0.102}, "rms_displacement_along_one_axis_at_0_K_Å": {"Fe": 0.04, "P": 0.041, "O": 0.06}, "rms_displacement_by_axis_at_298_K_Å": {"Fe": {"c": 0.069, "perpendicular to c": 0.075}, "P": {"c": 0.058, "perpendicular to c": 0.082}, "O": {"c": 0.095, "perpendicular to c": 0.105}}}, "measured": ["The measured standard entropy is 19.98 J/(K·mol of atoms), from the measured heat capacity (Shi et al., Journal of Chemical Thermodynamics, 2013).", "A measured entropy includes any share of the spins and of the conduction electrons, and what expansion adds, which a value at a fixed volume leaves out.", "Measured: standard entropy 219.8 J/(mol K) (298.15 K, PPMS calorimetry)."], "structure": {"cell": {"a": 8.03, "c": 6.871}, "sites": [["Fe", "9b", 0.1298, 0.8702, 0], ["P", "3a", 0, 0, 0.5922], ["O", "3a", 0, 0, 0.8223], ["O", "9b", 0.2066, 0.7934, 0.7745], ["O", "9b", 0.2283, 0.7717, 0.1966]], "relaxed_in": "r²SCAN+U (U = 2.5 eV on Fe)", "starting_structure": "a measured one from the Crystallography Open Database"}, "ground_state": {"method": "r²SCAN+U", "program": "dft", "energy_above_hull_meV_per_atom": 6, "magnetic_order": "antiferromagnetic"}, "notes_on_the_results": {"notes": ["The zone's boundary is listed only where a wave doubles the cell. The softest mode there has 72% of its kinetic energy on O, 16% on Fe and 13% on P, and moves the atoms mostly perpendicular to c. O moves furthest.", "The forces are those of its calculated antiferromagnetic order at 0 K."]}, "run_times": {"this_property": ["r²SCAN+U single point (22 atoms, 4×4×4 k-mesh, spin-polarised): 27 s on 4 vCPUs (AMD EPYC).", "r²SCAN+U single point, 43 runs (spin-polarised): from 12 s to 40 s (both of those: 22 atoms, 4×4×4 k-mesh) on 16 vCPUs, summing to 17 min.", "r²SCAN+U single point, 46 runs (44 atoms, 32 k-points, spin-polarised): 19 to 62 s each on 16 vCPUs (AMD EPYC), summing to 28 min.", "PBEsol+U single point, 2 runs (22 atoms, spin-polarised): 15 s (50 k-points) and 26 s (175 k-points) on 4 vCPUs (AMD EPYC).", "PBEsol+U relaxation (22 atoms, 50 k-points, spin-polarised, 6 steps): 10 s on 16 vCPUs (AMD EPYC).", "PBEsol+U single point with band energies, 2 runs (22 atoms, 175 k-points, spin-polarised): 14 s (bands at 20 k-points) and 25 s (bands at 50 k-points) on 16 vCPUs (AMD EPYC).", "PBEsol+U DFPT permittivity and Born charges with their ground state (22 atoms, 4×4×4 k-mesh, 4×4×4 k-mesh for the field's response in a reduced basis, spin-polarised): 2.6 min on 16 vCPUs (AMD EPYC).", "phonopy, phonon spectrum and thermal properties from given force constants (11 atoms): 5 s on 4 vCPUs (Intel Xeon).", "phonopy, phonon density of states from given force constants (11 atoms): 2 s on 4 vCPUs (Intel Xeon).", "phonopy, phonon dispersion from given force constants (11 atoms): 1 s on 4 vCPUs (Intel Xeon).", "Together these used 13 vCPU-hours."]}}